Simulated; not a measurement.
{"formula": "SrMg5Ge3", "space_group": "Cmcm", "property": "Bader charges", "method": {"name": "r²SCAN, with Bader's analysis of the density", "program": "our DFT code", "known_error": "In our tests on over 100 crystals, our DFT code's and VASP's mean charges of an element differed by 0.01 e in the median, and by about 0.3 e at most, in perchlorates, where our DFT code's match a calculation with all the electrons."}, "notes": ["A Bader charge is not an oxidation state: in a salt it's usually smaller, and in an alloy it also counts how the atoms share the space.", "Our own script averages the atoms' charges, and gives any maximum of the density on a bond between two like atoms of a non-metal or metalloid to those atoms.", "Electrons between the atoms, as in an electride, count as an atom's unless the density has a maximum there."], "caution": "The crystal's structure or ground state is in some doubt; see the notes after the results.", "structure": {"cell": {"a": 4.421, "b": 14.655, "c": 12.8}, "sites": [["Sr", "4c", 0, 0.1428, 0.25], ["Mg", "4a", 0, 0, 0], ["Mg", "8f", 0, 0.1944, 0.5648], ["Mg", "8f", 0, 0.449, 0.1389], ["Ge", "4c", 0, 0.9065, 0.25], ["Ge", "8f", 0, 0.3761, 0.5555]], "relaxed_in": "r²SCAN", "starting_structure": "a calculated one from the Alexandria database"}, "values": {"mean_charges_e": {"Sr": 1.43, "Mg": 1.51, "Ge": -3.0}, "mean_basin_volumes_Å3": {"Sr": 22.6, "Mg": 7.3, "Ge": 49.3}}, "ground_state": {"method": "r²SCAN", "program": "our DFT code", "energy_above_hull_meV_per_atom": 65, "magnetic_order": "none"}, "notes_on_the_results": {"notes": ["The remaining notes are on the crystal's structure and ground state.", "The ground state's bands, in r²SCAN, touch or overlap only slightly, and that functional can close a real gap."]}, "run_times": {"this_property": ["Our DFT code, r²SCAN single point with Bader charges (18 atoms, 240 k-points): 26 s on 16 vCPUs (Intel Xeon)."]}}